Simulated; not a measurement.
{"formula": "SrMg5Sn2", "space_group": "Immm", "property": "Bader charges", "method": {"name": "r²SCAN, with Bader's analysis of the density", "program": "our DFT code", "known_error": "In our tests on over 100 crystals, our DFT code's and VASP's mean charges of an element differed by 0.01 e in the median, and by about 0.3 e at most, in perchlorates, where our DFT code's match a calculation with all the electrons."}, "notes": ["A Bader charge is not an oxidation state: in a salt it's usually smaller, and in an alloy it also counts how the atoms share the space.", "Our own script averages the atoms' charges, and gives any maximum of the density on a bond between two like atoms of a non-metal or metalloid to those atoms.", "Electrons between the atoms, as in an electride, count as an atom's unless the density has a maximum there.", "The values leave out spin–orbit coupling."], "caution": "Some of these results are doubtful; see the notes after them.", "values": {"mean_charges_e": {"Sr": 1.36, "Mg": null, "Sn": -3.12}, "mean_basin_volumes_Å3": {"Sr": 23.1, "Mg": 12.5, "Sn": 58.6}, "electrons_outside_the_atoms_per_formula_unit": null}, "structure": {"cell": {"a": 4.53, "b": 8.484, "c": 11.035}, "sites": [["Sr", "2a", 0, 0, 0], ["Mg", "2d", 0.5, 0, 0.5], ["Mg", "8l", 0, 0.181, 0.3557], ["Sn", "4j", 0.5, 0, 0.2384]], "relaxed_in": "r²SCAN", "starting_structure": "a calculated one from the Alexandria database"}, "ground_state": {"method": "r²SCAN", "program": "our DFT code", "energy_above_hull_meV_per_atom": 47, "magnetic_order": "none"}, "notes_on_the_results": {"notes": ["The density has maxima away from the nuclei, whose 0.75 electrons per formula unit belong to no atom.", "Some are so faint that a small change of the density could remove them. Mg has +1.13 e with them and about +0.98 without, so its charge is not settled.", "The basins leave out 4% of the cell, where the density is under 0.001 electrons per bohr³ or belongs to no atom."]}, "run_times": {"this_property": ["Our DFT code, r²SCAN single point with Bader charges (8 atoms, 432 k-points): 29 s on 4 vCPUs (AMD EPYC)."]}}